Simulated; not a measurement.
{"formula": "K2Ge(IO3)6", "space_group": "R-3", "property": "point defect", "of": {"defect": "Sb on Ge's site"}, "method": {"name": "DD-RSH-CAM supercell at one k-point, with the atoms held where r²SCAN left them after a search in PBEsol, and corrected for its size", "program": "VASP 6.6.1, with our DFT code for the band gap and the permittivities, and pydefect 0.10.1 for the correction", "known_error": "Seventeen donors' levels were 0.19 eV from measured ones on average, but the six deeper than 0.1 eV were 0.4 off and the worst 1.7."}, "notes": ["Charges from +1 to −1 were calculated, in a supercell of 54 atoms whose images lie 10.0 Å apart. There, at one mean-value k-point, away from Γ, VASP relaxed ten defect structures with PBEsol, and then, with r²SCAN, the best at each charge that the defect held. A relaxation stops, often at its first step in the second functional, once it is predicted to gain under 4 meV more in the first or 8 meV in the second, and that gain is counted. One that runs out of steps may have up to 50 meV left. The size correction (after Kumagai and Oba) uses a static permittivity of 11.4 to 13.1 by axis.", "Only the nearest neighbours are listed, so longer bonds may be left out.", "In our tests on nine oxides of Zn, Cd or main-group metals, DD-RSH-CAM's gap was always wider than the measured one, by 0.7 eV on average. So this gap may be too wide, and levels may lie nearer one edge or both than is given.", "The remaining notes are on the crystal's structure and ground state.", "The gap in r²SCAN is typically 20 to 30% too narrow, by our tests."], "caution": "Some of these results are doubtful; see the notes after them.", "structure": {"cell": {"a": 11.167, "c": 11.394}, "sites": [["K", "6c", 0, 0, 0.3244], ["Ge", "3a", 0, 0, 0], ["I", "18f", 0.0208, 0.4104, 0.7742], ["O", "18f", 0.0532, 0.5716, 0.3611], ["O", "18f", 0.0641, 0.5362, 0.1205], ["O", "18f", 0.0794, 0.1556, 0.1013]], "relaxed_in": "r²SCAN", "starting_structure": "a measured one from the Crystallography Open Database"}, "values": {"host_band_gap_eV": 5.83, "stable_charges": null, "transition_levels": [{"charges": "+1/-1", "above_valence_band_eV": null, "below_conduction_band_eV": null}]}, "ground_state": {"method": "r²SCAN", "program": "our DFT code", "energy_above_hull_meV_per_atom": 0, "magnetic_order": "none"}, "notes_on_the_results": {"notes": ["VASP then ran DD-RSH-CAM on three of the defect's structures and on the perfect cell, with the atoms held. Those are the states that were stable in r²SCAN or might become so, and the hybrid hasn't tested any other charge. The valence-band top is the perfect cell's highest level, moved by r²SCAN's step from its k-point to the true top, and the gap of 5.8 eV is DD-RSH-CAM's by our DFT code. These values leave out spin–orbit coupling, which narrows the ground state's gap by 0.05 eV. DD-RSH-CAM's share of exact exchange falls from 100% at short range to 26% at long range, which is the inverse of the crystal's electronic permittivity, and is half way between at 0.4 Å.", "The study in r²SCAN has these doubts. At a charge of −1, but for the move of the conduction-band bottom to HSE06's, electrons are bound hardly more deeply than in the perfect crystal, if at all, and may lie on the host. So that charge isn't counted. Whether a charge more negative than +1 is stable isn't known, since that turns on an energy that this method can't give. The hybrid ran only on its structures, so a level beside a charge of −1 isn't settled here either.", "As the Fermi level rises through the gap, the defect's charge seems to go from +1 to −1. (+1/−1) isn't settled, and came out 4.11 eV above the valence-band top and 1.71 eV below the conduction-band bottom. It takes more than one electron at once (negative U), and there the charge 0 lies 0.85 eV higher.", "Counting from the valence-band top, the study from r²SCAN's energies, in HSE06's gap of 4.5 eV, has (+1/−1) at 3.21 eV. That puts (+1/−1) 1.32 eV below HSE06's conduction-band bottom. Not all of that study's levels are settled.", "At a charge of +1, it has 6 O at 1.98 Å, where Ge had 6 O at 1.90 Å. At a charge of −1, it has 6 O at 1.89 to 2.02 Å, where Ge had 6 O at 1.90 Å, and one O atom has moved 0.9 Å off its site.", "At a charge of −1, DD-RSH-CAM leaves a force of 2.0 eV/Å, net of any in the perfect cell, on an atom, so that state might gain up to some tenths of an eV by relaxing."]}, "run_times": {"this_property": ["Our DFT code, r²SCAN DFPT permittivity and Born charges with their ground state (27 atoms, 3×3×3 k-mesh, further k-points of its own for the field's response): 32 s on 16 vCPUs (AMD EPYC).", "Our DFT code, RPA@r²SCAN dielectric matrix at one q-point with its ground state (27 atoms, 4 k-points, 1,711 empty bands, 150 eV screening cutoff): 35 s on 16 vCPUs (AMD EPYC).", "Our DFT code, DD-RSH-CAM single point (27 atoms, 3×3×3 k-mesh): 1.9 min on 16 vCPUs (Intel Xeon).", "Our DFT code, DD-RSH-CAM's screened stand-in single point with band energies (27 atoms, 3×3×3 k-mesh, bands at 2 k-points): 74 s on 16 vCPUs (AMD EPYC).", "Our DFT code, HSE06 single point with band energies (27 atoms, 3×3×3 k-mesh, bands at 2 k-points): 2.0 min on 16 vCPUs (Intel Xeon).", "Our DFT code, r²SCAN single point with band energies (27 atoms, 54 k-points, bands at 4 k-points): 11 s on 16 vCPUs (Intel Xeon).", "Our DFT code, r²SCAN DFPT Γ-point phonons, permittivity and Born charges with their ground state (27 atoms, 3×3×3 k-mesh, further k-points of its own for the field's response): 81 s on 16 vCPUs (Intel Xeon).", "pydefect, finite-size charge corrections, 11 runs: 1 to 3 s each on 4 vCPUs (AMD EPYC), summing to 24 s.", "Its runs, timed or not, include those on the perfect crystal, and the semilocal search for the defect's structures."]}}